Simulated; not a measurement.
{"formula": "Ag2Ga2Sn", "space_group": "P4/mbm", "property": "optical response and colour of a metal", "method": {"name": "r²SCAN", "program": "dft", "known_error": "In our tests on 21 metals, its reflectance near 633 nm missed the measured one by 4 percentage points in the median, but by 19 to 28 in copper, TiN and AuAl₂, and in an earlier test by 38 in VN."}, "notes": ["The spectrum is that of independent particles, without local fields or spin–orbit coupling. The free electrons' damping isn't calculated, but taken as 0.1 eV. The transitions between bands are smeared by 0.1 eV, and their lifetimes, which would smooth peaks and dips, are left out.", "A reflectance is a flat surface's at normal incidence, and the colour is that of its mirror reflection in daylight. They and ε are means over polarisations. The film is free-standing and has that mean ε, and the sunlight is AM1.5G. The sphere is far smaller than the wavelength, and a value for a range is a mean over photon energy.", "r²SCAN puts the filled d bands of Ag too high, so any transitions from them begin too low, in a true metal by some tenths of an eV.", "The lowest plasmon is taken as the first energy at which ε₁ rises through zero with an ε₂ under 2, or under 5 if that zero is sharp. The strongest peak of energy loss can lie far higher. Over 8 eV ε₁ often grazes zero, so the plasmon can be many eV wide, and another zero could have counted. Its energy hasn't been tested against measurement.", "The remaining notes are on the crystal's structure and ground state.", "r²SCAN puts grey tin, the reference for Sn, about 0.1 eV per atom too far below white tin, the metal (against the real difference in Mehl et al., arXiv:2010.07168). So a metal's formation energy can be about 0.1 eV too high for each Sn atom, as our fit to measured intermetallics also finds, with a wide scatter. That changes its energy above the hull only where elemental Sn is a competing phase."], "structure": {"cell": {"a": 7.97, "c": 3.081}, "sites": [["Ag", "4g", 0.1279, 0.6279, 0], ["Ga", "4h", 0.3294, 0.8294, 0.5], ["Sn", "2a", 0, 0, 0]], "relaxed_in": "r²SCAN", "starting_structure": "a calculated one from the Alexandria database"}, "values": {"unscreened_plasma_energy_of_free_electrons_eV": 7.27, "least_unscreened_plasma_energy_over_polarisations_eV": 6.34, "polarisation_of_plasmon_and_onset": "along c", "lowest_plasmon_eV": 11.84, "interband_onset_eV": null, "reflectance_percent": {"450 nm": 83, "550 nm": 84, "633 nm": 87, "650 nm": 87}, "permittivity_at_633_nm": {"ε1": -35, "ε2": 17}, "interband_ε2": {"0.5 eV": 163, "0.75 eV": 131, "1 eV": 84, "1.25 eV": 55, "1.5 eV": 33, "2 eV": 15, "3 eV": 7.0, "5 eV": 2.7}, "plasmonic_quality_−ε1/ε2_at_633_nm": 2.1, "colour_CIELAB": {"L*": 94, "a*": 1, "b*": 1, "C*": 2}, "sunlight_absorbed_by_an_opaque_piece_percent": 14, "daylight_through_a_10_nm_film_percent": 17, "width_of_hyperbolic_range_eV": 0.0, "absorption_of_a_small_sphere_in_water_um2_per_um3": {"400 to 700 nm": 6.3, "700 to 1350 nm": 1.2}, "mean_interband_ε2_from_800_to_2500_nm": 88}, "ground_state": {"method": "r²SCAN", "program": "dft", "energy_above_hull_meV_per_atom": 161, "magnetic_order": "none"}, "notes_on_the_results": {"notes": ["The free electrons' plasma energy is 7.27 eV (6.3 across c and 8.8 along c). The plasmon is given for light polarised along c, where the crystal conducts best. With the transitions between bands, the lowest plasmon lies at 11.84 eV, where that polarisation's ε₁ rises through zero and ε₂, with the free electrons' part, is 0.81.", "For light polarised along c, the ε₂ of the transitions between bands is already over 1 at 0.3 eV, the lowest energy that is looked at, so no onset is given. A clear window, in which it stays under 1 just above the plasmon, is looked for only where the plasmon lies under 5 eV.", "At 633 nm, depending on the polarisation, it reflects 84% across c and 93% along c, a contrast of 9 points.", "The absorption of a small sphere of it in water has no strong, clear peak between 0.5 and 5 eV, but rises to 195 μm² per μm³ by 5 eV. The sphere's plasmon needs ε₁ near −3.5 and a small ε₂."]}, "run_times": {"this_property": ["r²SCAN single point with independent-particle optics (10 atoms, 288 k-points, 144-point k-mesh for the optics, 139 bands, k·p interpolation between the k-points): 2.5 min on 4 vCPUs (Intel Xeon)."]}}